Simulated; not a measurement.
{"material": "amorphous Si₀.₉La₀.₁O₁.₄₂N₀.₃₅ on 4H-SiC", "family": "amorphous insulators on GaN and silicon carbide", "design": {"channel": "4H-SiC", "host": "Si", "guest": "La", "share": 0.1, "nitrogen": 0.2}, "what": "one periodic stack of amorphous Si₀.₉La₀.₁O₁.₄₂N₀.₃₅ and 4H-SiC(0001), with two interfaces", "formula": "La4C120H24N16O64Si155", "method": "Quenched from the melt with the learned potential PET-MAD, and partly relaxed in r²SCAN with the channel's inner planes held. The barriers use this stack's line-up, HSE06 edges for the channel, and dielectric-dependent PBE0 edges for the vibrating glass. The channel is two mirrored halves, whose backs are capped with hydrogen and face each other across a gap.", "check_against_measurements": {"summary": "Barriers for holes were compared with 18 photoemission values from three groups, mostly of simple oxides on GaN. A change of insulator within one group's values was 0.63 eV off, against 1.03 eV for predicting no change, but among the metal oxides alone it was hardly better than predicting no change. Barriers for electrons failed the same check (1.6 eV off, no better than no change), and oxynitrides, the interface's own dipole and the other properties are unchecked.", "properties": {"barrier for holes": {"bar": "missed, with an error in a change of 0.63 eV, where 0.5 was allowed and predicting no change gives 1.03", "least_change_taken_as_resolved": "0.65 eV"}}, "failed": {"barrier for electrons": "an error in a change of 1.63 eV, against a bar of 0.50 and 1.60 for predicting no change"}}, "known_limit": "Against 12 measured cases on GaN and SiC, ten of this method's conduction edges were within about 0.8 eV, as often high as low. MgO's was about 3 eV too low, and that of an oxide of Al and Ti 1.5 eV too high. So a change in the barrier for electrons between insulators was no better than predicting none.", "caveats": ["By our own rule, a cell is partly crystallised if its cations' strongest Bragg peak is over half a perfect crystal's. Glassy ones have 0.15 to 0.4 of it, and some lie between.", "The hybrid's gaps of these glasses can miss those of real films by about 2 eV either way. Silica's is 9.9 eV against a measured 8.9 (Afanas'ev and Stesmans, 2000), and MgO's barriers on GaN are 2.3 eV for holes and 0.1 for electrons, against a measured 1.2 and 2.8 (Supardan and colleagues, 2019)."], "against_photoemission": "This very pair wasn't compared. In the check's SiO₂ on 4H-SiC, the insulator's conduction edge over the channel's valence edge is 0.13 eV above one group's measured value, and the barrier for holes is 0.88 eV above one group's measured value. Nitrogen moves the valence edge, and this design may miss by another amount.", "quench_ps": 13.8, "partly_crystallised": false, "strongest_bragg_peak_of_the_cations": 0.22, "barriers_ev": {"electrons": 2.603, "holes": 1.23}, "r2scan_gap_at_one_k_point_ev": 0.395, "largest_force_left_ev_angstrom": 0.109, "structure_from_learned_potential": {"lattice_angstrom": [[9.228, 5.328, 0.0], [-9.228, 5.328, 0.0], [0.0, 0.0, 45.257]], "sites_fractional": [["Si", 1.0, 0.5139, 0.6066], ["Si", 0.1717, 0.8419, 0.6063], ["Si", 0.0006, 0.0033, 0.6071], ["Si", 0.1583, 0.3278, 0.6076], ["Si", 0.329, 0.6625, 0.6077], ["Si", 0.3325, 0.1646, 0.6059], ["Si", 0.4987, 0.5001, 0.6041], ["Si", 0.6644, 0.8318, 0.6065], ["Si", 0.498, 0.007, 0.6035], ["Si", 0.6665, 0.3346, 0.6041], ["Si", 0.831, 0.6683, 0.6043], ["Si", 0.8272, 0.1689, 0.6038], ["C", 0.1693, 0.6724, 0.5924], ["C", 0.3315, 0.0024, 0.5897], ["C", 0.1657, 0.1673, 0.5923], ["C", 0.3284, 0.496, 0.593], ["C", 0.4977, 0.8336, 0.5938], ["C", 0.4985, 0.3334, 0.592], ["C", 0.6641, 0.6678, 0.5905], ["C", 0.8317, 0.0007, 0.593], ["C", 0.6647, 0.1693, 0.5894], ["C", 0.8318, 0.5028, 0.591], ["C", 0.0002, 0.8358, 0.5931], ["C", 0.9983, 0.3397, 0.5933], ["Si", 0.1676, 0.6679, 0.5503], ["Si", 0.3325, 0.0002, 0.5491], ["Si", 0.1665, 0.1667, 0.5503], ["Si", 0.3318, 0.4988, 0.5504], ["Si", 0.4993, 0.8328, 0.5506], ["Si", 0.4995, 0.333, 0.5498], ["Si", 0.6662, 0.6669, 0.5493], ["Si", 0.833, 0.9996, 0.5503], ["Si", 0.6662, 0.1672, 0.5487], ["Si", 0.8333, 0.5004, 0.5495], ["Si", 0.0005, 0.8343, 0.5504], ["Si", 0.0003, 0.3352, 0.5505], ["C", 0.1667, 0.5, 0.5361], ["C", 0.3333, 0.8333, 0.5361], ["C", 0.1667, 1.0, 0.5361], ["C", 0.3333, 0.3333, 0.5361], ["C", 0.5, 0.6667, 0.5361], ["C", 0.5, 0.1667, 0.5361], ["C", 0.6667, 0.5, 0.5361], ["C", 0.8333, 0.8333, 0.5361], ["C", 0.6667, 1.0, 0.5361], ["C", 0.8333, 0.3333, 0.5361], ["C", 0.0, 0.6667, 0.5361], ["C", 0.0, 0.1667, 0.5361], ["Si", 0.1667, 0.5, 0.4943], ["Si", 0.3333, 0.8333, 0.4943], ["Si", 0.1667, 1.0, 0.4943], ["Si", 0.3333, 0.3333, 0.4943], ["Si", 0.5, 0.6667, 0.4943], ["Si", 0.5, 0.1667, 0.4943], ["Si", 0.6667, 0.5, 0.4943], ["Si", 0.8333, 0.8333, 0.4943], ["Si", 0.6667, 1.0, 0.4943], ["Si", 0.8333, 0.3333, 0.4943], ["Si", 0.0, 0.6667, 0.4943], ["Si", 0.0, 0.1667, 0.4943], ["C", 0.1667, 0.6667, 0.4803], ["C", 0.3333, 0.0, 0.4803], ["C", 0.1667, 0.1667, 0.4803], ["C", 0.3333, 0.5, 0.4803], ["C", 0.5, 0.8333, 0.4803], ["C", 0.5, 0.3333, 0.4803], ["C", 0.6667, 0.6667, 0.4803], ["C", 0.8333, 0.0, 0.4803], ["C", 0.6667, 0.1667, 0.4803], ["C", 0.8333, 0.5, 0.4803], ["C", 0.0, 0.8333, 0.4803], ["C", 0.0, 0.3333, 0.4803], ["Si", 0.1667, 0.6667, 0.4386], ["Si", 0.3333, 0.0, 0.4386], ["Si", 0.1667, 0.1667, 0.4386], ["Si", 0.3333, 0.5, 0.4386], ["Si", 0.5, 0.8333, 0.4386], ["Si", 0.5, 0.3333, 0.4386], ["Si", 0.6667, 0.6667, 0.4386], ["Si", 0.8333, 0.0, 0.4386], ["Si", 0.6667, 0.1667, 0.4386], ["Si", 0.8333, 0.5, 0.4386], ["Si", 0.0, 0.8333, 0.4386], ["Si", 0.0, 0.3333, 0.4386], ["C", 1.0, 0.5, 0.4248], ["C", 0.1667, 0.8333, 0.4248], ["C", 0.0, 0.0, 0.4248], ["C", 0.1667, 0.3333, 0.4248], ["C", 0.3333, 0.6667, 0.4248], ["C", 0.3333, 0.1667, 0.4248], ["C", 0.5, 0.5, 0.4248], ["C", 0.6667, 0.8333, 0.4248], ["C", 0.5, 1.0, 0.4248], ["C", 0.6667, 0.3333, 0.4248], ["C", 0.8333, 0.6667, 0.4248], ["C", 0.8333, 0.1667, 0.4248], ["Si", 1.0, 0.5, 0.383], ["Si", 0.1667, 0.8333, 0.383], ["Si", 0.0, 0.0, 0.383], ["Si", 0.1667, 0.3333, 0.383], ["Si", 0.3333, 0.6667, 0.383], ["Si", 0.3333, 0.1667, 0.383], ["Si", 0.5, 0.5, 0.383], ["Si", 0.6667, 0.8333, 0.383], ["Si", 0.5, 1.0, 0.383], ["Si", 0.6667, 0.3333, 0.383], ["Si", 0.8333, 0.6667, 0.383], ["Si", 0.8333, 0.1667, 0.383], ["C", 0.1667, 0.6667, 0.369], ["C", 0.3333, 0.0, 0.369], ["C", 0.1667, 0.1667, 0.369], ["C", 0.3333, 0.5, 0.369], ["C", 0.5, 0.8333, 0.369], ["C", 0.5, 0.3333, 0.369], ["C", 0.6667, 0.6667, 0.369], ["C", 0.8333, 0.0, 0.369], ["C", 0.6667, 0.1667, 0.369], ["C", 0.8333, 0.5, 0.369], ["C", 0.0, 0.8333, 0.369], ["C", 0.0, 0.3333, 0.369], ["H", 0.1667, 0.6667, 0.3454], ["H", 0.3333, 0.0, 0.3454], ["H", 0.1667, 0.1667, 0.3454], ["H", 0.3333, 0.5, 0.3454], ["H", 0.5, 0.8333, 0.3454], ["H", 0.5, 0.3333, 0.3454], ["H", 0.6667, 0.6667, 0.3454], ["H", 0.8333, 0.0, 0.3454], ["H", 0.6667, 0.1667, 0.3454], ["H", 0.8333, 0.5, 0.3454], ["H", 0.0, 0.8333, 0.3454], ["H", 0.0, 0.3333, 0.3454], ["Si", 0.9984, 0.5017, 0.0062], ["Si", 0.166, 0.8391, 0.0011], ["Si", 0.0038, 0.0026, 0.001], ["Si", 0.1652, 0.3324, 0.0028], ["Si", 0.3316, 0.6711, 0.0001], ["Si", 0.3341, 0.1747, 0.0019], ["Si", 0.4977, 0.5096, 0.0015], ["Si", 0.6684, 0.8396, 0.9988], ["Si", 0.4944, 0.9985, 0.0002], ["Si", 0.6582, 0.3329, 0.999], ["Si", 0.8366, 0.6746, 0.9974], ["Si", 0.8284, 0.1663, 0.9973], ["C", 0.1648, 0.6699, 0.0144], ["C", 0.3324, 0.004, 0.0146], ["C", 0.1657, 0.1674, 0.0162], ["C", 0.3285, 0.5038, 0.0147], ["C", 0.5001, 0.8345, 0.0139], ["C", 0.5005, 0.3412, 0.0148], ["C", 0.6701, 0.673, 0.0131], ["C", 0.8351, 0.0046, 0.0128], ["C", 0.6635, 0.1675, 0.0123], ["C", 0.8298, 0.5014, 0.0116], ["C", 0.9995, 0.8347, 0.0144], ["C", 0.9956, 0.333, 0.0133], ["Si", 0.1667, 0.6674, 0.0566], ["Si", 0.3332, 0.0009, 0.056], ["Si", 0.1666, 0.1661, 0.0567], ["Si", 0.3329, 0.501, 0.0562], ["Si", 0.5006, 0.8334, 0.0556], ["Si", 0.5002, 0.3346, 0.056], ["Si", 0.668, 0.6686, 0.0552], ["Si", 0.8333, 0.0007, 0.0551], ["Si", 0.6658, 0.1662, 0.055], ["Si", 0.832, 0.5004, 0.0556], ["Si", 0.9998, 0.8338, 0.0558], ["Si", 0.9986, 0.3323, 0.0562], ["C", 0.1667, 0.5, 0.0694], ["C", 0.3333, 0.8333, 0.0694], ["C", 0.1667, 1.0, 0.0694], ["C", 0.3333, 0.3333, 0.0694], ["C", 0.5, 0.6667, 0.0694], ["C", 0.5, 0.1667, 0.0694], ["C", 0.6667, 0.5, 0.0694], ["C", 0.8333, 0.8333, 0.0694], ["C", 0.6667, 1.0, 0.0694], ["C", 0.8333, 0.3333, 0.0694], ["C", 0.0, 0.6667, 0.0694], ["C", 0.0, 0.1667, 0.0694], ["Si", 0.1667, 0.5, 0.1113], ["Si", 0.3333, 0.8333, 0.1113], ["Si", 0.1667, 1.0, 0.1113], ["Si", 0.3333, 0.3333, 0.1113], ["Si", 0.5, 0.6667, 0.1113], ["Si", 0.5, 0.1667, 0.1113], ["Si", 0.6667, 0.5, 0.1113], ["Si", 0.8333, 0.8333, 0.1113], ["Si", 0.6667, 1.0, 0.1113], ["Si", 0.8333, 0.3333, 0.1113], ["Si", 0.0, 0.6667, 0.1113], ["Si", 0.0, 0.1667, 0.1113], ["C", 0.1667, 0.6667, 0.1252], ["C", 0.3333, 0.0, 0.1252], ["C", 0.1667, 0.1667, 0.1252], ["C", 0.3333, 0.5, 0.1252], ["C", 0.5, 0.8333, 0.1252], ["C", 0.5, 0.3333, 0.1252], ["C", 0.6667, 0.6667, 0.1252], ["C", 0.8333, 0.0, 0.1252], ["C", 0.6667, 0.1667, 0.1252], ["C", 0.8333, 0.5, 0.1252], ["C", 0.0, 0.8333, 0.1252], ["C", 0.0, 0.3333, 0.1252], ["Si", 0.1667, 0.6667, 0.1669], ["Si", 0.3333, 0.0, 0.1669], ["Si", 0.1667, 0.1667, 0.1669], ["Si", 0.3333, 0.5, 0.1669], ["Si", 0.5, 0.8333, 0.1669], ["Si", 0.5, 0.3333, 0.1669], ["Si", 0.6667, 0.6667, 0.1669], ["Si", 0.8333, 0.0, 0.1669], ["Si", 0.6667, 0.1667, 0.1669], ["Si", 0.8333, 0.5, 0.1669], ["Si", 0.0, 0.8333, 0.1669], ["Si", 0.0, 0.3333, 0.1669], ["C", 1.0, 0.5, 0.1807], ["C", 0.1667, 0.8333, 0.1807], ["C", 0.0, 0.0, 0.1807], ["C", 0.1667, 0.3333, 0.1807], ["C", 0.3333, 0.6667, 0.1807], ["C", 0.3333, 0.1667, 0.1807], ["C", 0.5, 0.5, 0.1807], ["C", 0.6667, 0.8333, 0.1807], ["C", 0.5, 1.0, 0.1807], ["C", 0.6667, 0.3333, 0.1807], ["C", 0.8333, 0.6667, 0.1807], ["C", 0.8333, 0.1667, 0.1807], ["Si", 1.0, 0.5, 0.2225], ["Si", 0.1667, 0.8333, 0.2225], ["Si", 0.0, 0.0, 0.2225], ["Si", 0.1667, 0.3333, 0.2225], ["Si", 0.3333, 0.6667, 0.2225], ["Si", 0.3333, 0.1667, 0.2225], ["Si", 0.5, 0.5, 0.2225], ["Si", 0.6667, 0.8333, 0.2225], ["Si", 0.5, 1.0, 0.2225], ["Si", 0.6667, 0.3333, 0.2225], ["Si", 0.8333, 0.6667, 0.2225], ["Si", 0.8333, 0.1667, 0.2225], ["C", 0.1667, 0.6667, 0.2365], ["C", 0.3333, 0.0, 0.2365], ["C", 0.1667, 0.1667, 0.2365], ["C", 0.3333, 0.5, 0.2365], ["C", 0.5, 0.8333, 0.2365], ["C", 0.5, 0.3333, 0.2365], ["C", 0.6667, 0.6667, 0.2365], ["C", 0.8333, 0.0, 0.2365], ["C", 0.6667, 0.1667, 0.2365], ["C", 0.8333, 0.5, 0.2365], ["C", 0.0, 0.8333, 0.2365], ["C", 0.0, 0.3333, 0.2365], ["H", 0.1667, 0.6667, 0.2601], ["H", 0.3333, 0.0, 0.2601], ["H", 0.1667, 0.1667, 0.2601], ["H", 0.3333, 0.5, 0.2601], ["H", 0.5, 0.8333, 0.2601], ["H", 0.5, 0.3333, 0.2601], ["H", 0.6667, 0.6667, 0.2601], ["H", 0.8333, 0.0, 0.2601], ["H", 0.6667, 0.1667, 0.2601], ["H", 0.8333, 0.5, 0.2601], ["H", 0.0, 0.8333, 0.2601], ["H", 0.0, 0.3333, 0.2601], ["N", 0.1479, 0.6051, 0.6938], ["Si", 0.7735, 0.9173, 0.8253], ["Si", 0.9598, 0.8513, 0.9428], ["O", 0.3376, 0.1544, 0.642], ["O", 0.4569, 0.519, 0.7846], ["O", 0.3543, 0.7375, 0.8643], ["O", 0.6373, 0.5327, 0.8708], ["O", 0.541, 0.7418, 0.7527], ["O", 0.6197, 0.2885, 0.868], ["N", 0.5372, 0.1416, 0.7421], ["N", 0.1705, 0.225, 0.9166], ["Si", 0.0939, 0.3707, 0.8405], ["O", 0.7918, 0.8767, 0.8592], ["Si", 0.5297, 0.3703, 0.8601], ["O", 0.5419, 0.3396, 0.7755], ["O", 0.3673, 0.2783, 0.8738], ["O", 0.4843, 0.5426, 0.9672], ["O", 0.5194, 0.5136, 0.6411], ["O", 0.1655, 0.797, 0.7932], ["Si", 0.5494, 0.1915, 0.7786], ["Si", 0.372, 0.0021, 0.7286], ["O", 0.1714, 0.1895, 0.6917], ["N", 0.3337, 0.1989, 0.9646], ["O", 0.3799, 0.8543, 0.6738], ["La", 0.7818, 0.5626, 0.9076], ["Si", 0.0939, 0.1004, 0.8249], ["N", 0.3753, 0.8474, 0.7332], ["Si", 0.3511, 0.978, 0.6603], ["O", 0.4011, 0.5502, 0.8376], ["Si", 0.3085, 0.6826, 0.6773], ["O", 0.9111, 0.6188, 0.7003], ["O", 0.9179, 0.0292, 0.738], ["O", 0.628, 0.6895, 0.9198], ["Si", 0.8233, 0.0666, 0.7163], ["O", 0.3199, 0.6943, 0.9645], ["N", 0.1606, 0.365, 0.8739], ["Si", 0.6673, 0.6589, 0.6542], ["Si", 0.4823, 0.2591, 0.9415], ["O", 0.8177, 0.161, 0.9616], ["N", 0.4552, 0.1388, 0.9174], ["O", 0.8772, 0.3735, 0.6791], ["O", 0.9051, 0.1138, 0.6842], ["O", 0.4202, 0.0579, 0.796], ["O", 0.314, 0.6297, 0.6431], ["Si", 0.6775, 0.8645, 0.9266], ["O", 0.1122, 0.3776, 0.7466], ["O", 0.675, 0.3321, 0.6406], ["O", 0.9341, 0.0032, 0.8108], ["O", 0.4001, 0.7329, 0.8033], ["Si", 0.3205, 0.8367, 0.9495], ["N", 0.0335, 0.0083, 0.9628], ["La", 0.4136, 0.3181, 0.6818], ["O", 0.5349, 0.8581, 0.9136], ["Si", 0.4788, 0.5431, 0.9316], ["Si", 0.6752, 0.2296, 0.7184], ["O", 0.6612, 0.8009, 0.643], ["O", 0.5216, 0.4179, 0.9249], ["O", 0.4318, 0.6733, 0.6982], ["Si", 0.202, 0.2286, 0.8802], ["O", 0.1785, 0.8373, 0.9646], ["O", 0.4646, 0.9735, 0.9646], ["Si", 0.5011, 0.8066, 0.7229], ["Si", 0.9174, 0.9575, 0.8852], ["Si", 0.3698, 0.4147, 0.8168], ["O", 0.1967, 0.8738, 0.642], ["O", 0.6646, 0.3792, 0.7099], ["O", 0.9227, 0.4674, 0.759], ["O", 0.0074, 0.0182, 0.6433], ["N", 0.0721, 0.0736, 0.8632], ["N", 0.8577, 0.6944, 0.9602], ["N", 0.2327, 0.9924, 0.749], ["O", 0.8112, 0.6662, 0.6405], ["O", 0.3246, 0.5173, 0.9202], ["N", 0.0, 0.3647, 0.924], ["O", 0.69, 0.241, 0.7997], ["Si", 0.9921, 0.5454, 0.6774], ["N", 0.183, 0.2923, 0.819], ["Si", 0.9478, 0.3327, 0.7543], ["O", 0.1539, 0.5372, 0.8295], ["O", 0.2904, 0.8214, 0.9144], ["Si", 0.7448, 0.251, 0.66], ["Si", 0.7448, 0.5554, 0.7113], ["O", 0.6904, 0.5804, 0.7438], ["Si", 0.4189, 0.8564, 0.8902], ["N", 0.8177, 0.216, 0.73], ["La", 0.148, 0.1798, 0.7468], ["Si", 0.5729, 0.1568, 0.8923], ["Si", 0.806, 0.1972, 0.8109], ["Si", 0.1544, 0.3854, 0.9115], ["O", 0.9165, 0.2296, 0.7842], ["O", 0.6617, 0.6099, 0.6884], ["O", 0.9996, 0.5606, 0.641], ["Si", 0.2486, 0.9645, 0.7859], ["O", 0.7277, 0.1996, 0.9077], ["O", 0.4049, 0.3826, 0.7318], ["N", 0.9436, 0.8362, 0.9063], ["O", 0.7136, 0.0297, 0.8225], ["O", 0.5018, 0.0076, 0.873], ["O", 0.1915, 0.0594, 0.8051], ["La", 0.1198, 0.6853, 0.7467], ["Si", 0.5204, 0.7072, 0.7867], ["O", 0.6338, 0.1538, 0.6857], ["O", 0.6327, 0.3293, 0.9633], ["Si", 0.1736, 0.1775, 0.9509], ["O", 0.803, 0.1687, 0.6392], ["N", 0.8346, 0.0164, 0.9128], ["Si", 0.0511, 0.1539, 0.6663], ["O", 0.9179, 0.2851, 0.8384], ["O", 0.3531, 0.0554, 0.6932], ["O", 0.1535, 0.3042, 0.9677], ["O", 0.4804, 0.3612, 0.8257], ["O", 0.6752, 0.8599, 0.9629], ["Si", 0.857, 0.1951, 0.9254], ["O", 0.6602, 0.9318, 0.712], ["Si", 0.5294, 0.4558, 0.7558], ["O", 0.1339, 0.2996, 0.644], ["O", 0.666, 0.7736, 0.8064], ["O", 0.4954, 0.0408, 0.6382], ["Si", 0.3246, 0.6501, 0.8341]]}, "structure_after_r2scan": {"lattice_angstrom": [[9.228, 5.328, 0.0], [-9.228, 5.328, 0.0], [0.0, 0.0, 45.257]], "sites_fractional": [["Si", 0.0012, 0.5103, 0.6064], ["Si", 0.1747, 0.8396, 0.6066], ["Si", 0.0035, 0.0013, 0.6064], ["Si", 0.1589, 0.3246, 0.6072], ["Si", 0.3298, 0.6573, 0.6075], ["Si", 0.3328, 0.1673, 0.6048], ["Si", 0.5007, 0.4981, 0.6041], ["Si", 0.6661, 0.8292, 0.607], ["Si", 0.4981, 0.0056, 0.6039], ["Si", 0.668, 0.3328, 0.6043], ["Si", 0.8331, 0.6666, 0.6043], ["Si", 0.8287, 0.1662, 0.6036], ["C", 0.1708, 0.6699, 0.5924], ["C", 0.3322, 0.0018, 0.5899], ["C", 0.1652, 0.1658, 0.5911], ["C", 0.33, 0.4931, 0.5926], ["C", 0.4985, 0.8319, 0.5944], ["C", 0.5019, 0.3335, 0.5913], ["C", 0.6659, 0.6665, 0.5905], ["C", 0.8329, 0.9982, 0.5929], ["C", 0.6653, 0.167, 0.5896], ["C", 0.8331, 0.501, 0.5911], ["C", 0.0028, 0.8337, 0.593], ["C", 0.999, 0.3374, 0.593], ["Si", 0.1678, 0.6675, 0.5505], ["Si", 0.3325, 0.0, 0.5494], ["Si", 0.1664, 0.1666, 0.55], ["Si", 0.3321, 0.498, 0.5504], ["Si", 0.4995, 0.8326, 0.5509], ["Si", 0.5003, 0.3332, 0.5497], ["Si", 0.6664, 0.6667, 0.5495], ["Si", 0.833, 0.999, 0.5505], ["Si", 0.6661, 0.1668, 0.549], ["Si", 0.8333, 0.5, 0.5497], ["Si", 0.0012, 0.8338, 0.5505], ["Si", 0.0004, 0.3348, 0.5506], ["C", 0.1667, 0.5, 0.5361], ["C", 0.3333, 0.8333, 0.5361], ["C", 0.1667, 1.0, 0.5361], ["C", 0.3333, 0.3333, 0.5361], ["C", 0.5, 0.6667, 0.5361], ["C", 0.5, 0.1667, 0.5361], ["C", 0.6667, 0.5, 0.5361], ["C", 0.8333, 0.8333, 0.5361], ["C", 0.6667, 1.0, 0.5361], ["C", 0.8333, 0.3333, 0.5361], ["C", 0.0, 0.6667, 0.5361], ["C", 0.0, 0.1667, 0.5361], ["Si", 0.1667, 0.5, 0.4943], ["Si", 0.3333, 0.8333, 0.4943], ["Si", 0.1667, 1.0, 0.4943], ["Si", 0.3333, 0.3333, 0.4943], ["Si", 0.5, 0.6667, 0.4943], ["Si", 0.5, 0.1667, 0.4943], ["Si", 0.6667, 0.5, 0.4943], ["Si", 0.8333, 0.8333, 0.4943], ["Si", 0.6667, 1.0, 0.4943], ["Si", 0.8333, 0.3333, 0.4943], ["Si", 0.0, 0.6667, 0.4943], ["Si", 0.0, 0.1667, 0.4943], ["C", 0.1667, 0.6667, 0.4803], ["C", 0.3333, 0.0, 0.4803], ["C", 0.1667, 0.1667, 0.4803], ["C", 0.3333, 0.5, 0.4803], ["C", 0.5, 0.8333, 0.4803], ["C", 0.5, 0.3333, 0.4803], ["C", 0.6667, 0.6667, 0.4803], ["C", 0.8333, 0.0, 0.4803], ["C", 0.6667, 0.1667, 0.4803], ["C", 0.8333, 0.5, 0.4803], ["C", 0.0, 0.8333, 0.4803], ["C", 0.0, 0.3333, 0.4803], ["Si", 0.1667, 0.6667, 0.4386], ["Si", 0.3333, 0.0, 0.4386], ["Si", 0.1667, 0.1667, 0.4386], ["Si", 0.3333, 0.5, 0.4386], ["Si", 0.5, 0.8333, 0.4386], ["Si", 0.5, 0.3333, 0.4386], ["Si", 0.6667, 0.6667, 0.4386], ["Si", 0.8333, 0.0, 0.4386], ["Si", 0.6667, 0.1667, 0.4386], ["Si", 0.8333, 0.5, 0.4386], ["Si", 0.0, 0.8333, 0.4386], ["Si", 0.0, 0.3333, 0.4386], ["C", 1.0, 0.5, 0.4248], ["C", 0.1667, 0.8333, 0.4248], ["C", 0.0, 0.0, 0.4248], ["C", 0.1667, 0.3333, 0.4248], ["C", 0.3333, 0.6667, 0.4248], ["C", 0.3333, 0.1667, 0.4248], ["C", 0.5, 0.5, 0.4248], ["C", 0.6667, 0.8333, 0.4248], ["C", 0.5, 1.0, 0.4248], ["C", 0.6667, 0.3333, 0.4248], ["C", 0.8333, 0.6667, 0.4248], ["C", 0.8333, 0.1667, 0.4248], ["Si", 1.0, 0.5, 0.383], ["Si", 0.1667, 0.8333, 0.383], ["Si", 0.0, 0.0, 0.383], ["Si", 0.1667, 0.3333, 0.383], ["Si", 0.3333, 0.6667, 0.383], ["Si", 0.3333, 0.1667, 0.383], ["Si", 0.5, 0.5, 0.383], ["Si", 0.6667, 0.8333, 0.383], ["Si", 0.5, 1.0, 0.383], ["Si", 0.6667, 0.3333, 0.383], ["Si", 0.8333, 0.6667, 0.383], ["Si", 0.8333, 0.1667, 0.383], ["C", 0.1667, 0.6667, 0.369], ["C", 0.3333, 0.0, 0.369], ["C", 0.1667, 0.1667, 0.369], ["C", 0.3333, 0.5, 0.369], ["C", 0.5, 0.8333, 0.369], ["C", 0.5, 0.3333, 0.369], ["C", 0.6667, 0.6667, 0.369], ["C", 0.8333, 0.0, 0.369], ["C", 0.6667, 0.1667, 0.369], ["C", 0.8333, 0.5, 0.369], ["C", 0.0, 0.8333, 0.369], ["C", 0.0, 0.3333, 0.369], ["H", 0.1667, 0.6667, 0.3454], ["H", 0.3333, 0.0, 0.3454], ["H", 0.1667, 0.1667, 0.3454], ["H", 0.3333, 0.5, 0.3454], ["H", 0.5, 0.8333, 0.3454], ["H", 0.5, 0.3333, 0.3454], ["H", 0.6667, 0.6667, 0.3454], ["H", 0.8333, 0.0, 0.3454], ["H", 0.6667, 0.1667, 0.3454], ["H", 0.8333, 0.5, 0.3454], ["H", 0.0, 0.8333, 0.3454], ["H", 0.0, 0.3333, 0.3454], ["Si", 0.9993, 0.4999, 0.0062], ["Si", 0.1667, 0.8366, 0.0006], ["Si", 0.0045, 0.0001, 0.0005], ["Si", 0.1665, 0.3299, 0.002], ["Si", 0.3325, 0.6681, 0.9999], ["Si", 0.3361, 0.1722, 0.0016], ["Si", 0.4989, 0.5067, 0.0009], ["Si", 0.6686, 0.8365, 0.9983], ["Si", 0.4949, 0.9951, 0.9997], ["Si", 0.6594, 0.3303, 0.9989], ["Si", 0.8374, 0.6718, 0.9972], ["Si", 0.8299, 0.1635, 0.9969], ["C", 0.1657, 0.668, 0.0143], ["C", 0.3333, 0.0017, 0.0144], ["C", 0.1669, 0.1655, 0.0159], ["C", 0.3296, 0.5012, 0.0143], ["C", 0.5009, 0.8323, 0.0138], ["C", 0.5017, 0.3393, 0.0147], ["C", 0.6702, 0.6705, 0.0129], ["C", 0.8355, 0.002, 0.0126], ["C", 0.6644, 0.1649, 0.012], ["C", 0.8303, 0.4989, 0.0118], ["C", 0.0005, 0.8327, 0.0143], ["C", 0.997, 0.3313, 0.013], ["Si", 0.1668, 0.6671, 0.0564], ["Si", 0.3331, 0.0005, 0.0557], ["Si", 0.1668, 0.1658, 0.0564], ["Si", 0.333, 0.5005, 0.0558], ["Si", 0.5008, 0.8329, 0.0553], ["Si", 0.5003, 0.3343, 0.0558], ["Si", 0.668, 0.6682, 0.0549], ["Si", 0.8333, 0.0001, 0.0548], ["Si", 0.6657, 0.1654, 0.0547], ["Si", 0.832, 0.4998, 0.0555], ["Si", 0.9999, 0.8334, 0.0556], ["Si", 0.9989, 0.3321, 0.0559], ["C", 0.1667, 0.5, 0.0694], ["C", 0.3333, 0.8333, 0.0694], ["C", 0.1667, 1.0, 0.0694], ["C", 0.3333, 0.3333, 0.0694], ["C", 0.5, 0.6667, 0.0694], ["C", 0.5, 0.1667, 0.0694], ["C", 0.6667, 0.5, 0.0694], ["C", 0.8333, 0.8333, 0.0694], ["C", 0.6667, 1.0, 0.0694], ["C", 0.8333, 0.3333, 0.0694], ["C", 0.0, 0.6667, 0.0694], ["C", 0.0, 0.1667, 0.0694], ["Si", 0.1667, 0.5, 0.1113], ["Si", 0.3333, 0.8333, 0.1113], ["Si", 0.1667, 1.0, 0.1113], ["Si", 0.3333, 0.3333, 0.1113], ["Si", 0.5, 0.6667, 0.1113], ["Si", 0.5, 0.1667, 0.1113], ["Si", 0.6667, 0.5, 0.1113], ["Si", 0.8333, 0.8333, 0.1113], ["Si", 0.6667, 1.0, 0.1113], ["Si", 0.8333, 0.3333, 0.1113], ["Si", 0.0, 0.6667, 0.1113], ["Si", 0.0, 0.1667, 0.1113], ["C", 0.1667, 0.6667, 0.1252], ["C", 0.3333, 0.0, 0.1252], ["C", 0.1667, 0.1667, 0.1252], ["C", 0.3333, 0.5, 0.1252], ["C", 0.5, 0.8333, 0.1252], ["C", 0.5, 0.3333, 0.1252], ["C", 0.6667, 0.6667, 0.1252], ["C", 0.8333, 0.0, 0.1252], ["C", 0.6667, 0.1667, 0.1252], ["C", 0.8333, 0.5, 0.1252], ["C", 0.0, 0.8333, 0.1252], ["C", 0.0, 0.3333, 0.1252], ["Si", 0.1667, 0.6667, 0.1669], ["Si", 0.3333, 0.0, 0.1669], ["Si", 0.1667, 0.1667, 0.1669], ["Si", 0.3333, 0.5, 0.1669], ["Si", 0.5, 0.8333, 0.1669], ["Si", 0.5, 0.3333, 0.1669], ["Si", 0.6667, 0.6667, 0.1669], ["Si", 0.8333, 0.0, 0.1669], ["Si", 0.6667, 0.1667, 0.1669], ["Si", 0.8333, 0.5, 0.1669], ["Si", 0.0, 0.8333, 0.1669], ["Si", 0.0, 0.3333, 0.1669], ["C", 1.0, 0.5, 0.1807], ["C", 0.1667, 0.8333, 0.1807], ["C", 0.0, 0.0, 0.1807], ["C", 0.1667, 0.3333, 0.1807], ["C", 0.3333, 0.6667, 0.1807], ["C", 0.3333, 0.1667, 0.1807], ["C", 0.5, 0.5, 0.1807], ["C", 0.6667, 0.8333, 0.1807], ["C", 0.5, 1.0, 0.1807], ["C", 0.6667, 0.3333, 0.1807], ["C", 0.8333, 0.6667, 0.1807], ["C", 0.8333, 0.1667, 0.1807], ["Si", 1.0, 0.5, 0.2225], ["Si", 0.1667, 0.8333, 0.2225], ["Si", 0.0, 0.0, 0.2225], ["Si", 0.1667, 0.3333, 0.2225], ["Si", 0.3333, 0.6667, 0.2225], ["Si", 0.3333, 0.1667, 0.2225], ["Si", 0.5, 0.5, 0.2225], ["Si", 0.6667, 0.8333, 0.2225], ["Si", 0.5, 1.0, 0.2225], ["Si", 0.6667, 0.3333, 0.2225], ["Si", 0.8333, 0.6667, 0.2225], ["Si", 0.8333, 0.1667, 0.2225], ["C", 0.1667, 0.6667, 0.2365], ["C", 0.3333, 0.0, 0.2365], ["C", 0.1667, 0.1667, 0.2365], ["C", 0.3333, 0.5, 0.2365], ["C", 0.5, 0.8333, 0.2365], ["C", 0.5, 0.3333, 0.2365], ["C", 0.6667, 0.6667, 0.2365], ["C", 0.8333, 0.0, 0.2365], ["C", 0.6667, 0.1667, 0.2365], ["C", 0.8333, 0.5, 0.2365], ["C", 0.0, 0.8333, 0.2365], ["C", 0.0, 0.3333, 0.2365], ["H", 0.1667, 0.6667, 0.2601], ["H", 0.3333, 0.0, 0.2601], ["H", 0.1667, 0.1667, 0.2601], ["H", 0.3333, 0.5, 0.2601], ["H", 0.5, 0.8333, 0.2601], ["H", 0.5, 0.3333, 0.2601], ["H", 0.6667, 0.6667, 0.2601], ["H", 0.8333, 0.0, 0.2601], ["H", 0.6667, 0.1667, 0.2601], ["H", 0.8333, 0.5, 0.2601], ["H", 0.0, 0.8333, 0.2601], ["H", 0.0, 0.3333, 0.2601], ["N", 0.1567, 0.5977, 0.6931], ["Si", 0.79, 0.9011, 0.8245], ["Si", 0.9654, 0.8463, 0.943], ["O", 0.3353, 0.1731, 0.6402], ["O", 0.4703, 0.5047, 0.7843], ["O", 0.3617, 0.7255, 0.8635], ["O", 0.6455, 0.5218, 0.8704], ["O", 0.5557, 0.7276, 0.7521], ["O", 0.6304, 0.2783, 0.8683], ["N", 0.5469, 0.1272, 0.7416], ["N", 0.1801, 0.2184, 0.9161], ["Si", 0.1088, 0.3573, 0.8388], ["O", 0.8041, 0.8629, 0.8589], ["Si", 0.5397, 0.3581, 0.8599], ["O", 0.5605, 0.327, 0.7757], ["O", 0.3767, 0.265, 0.8731], ["O", 0.4877, 0.5362, 0.9665], ["O", 0.5236, 0.5087, 0.6411], ["O", 0.1855, 0.7809, 0.7946], ["Si", 0.5642, 0.1765, 0.7782], ["Si", 0.3821, 0.9842, 0.7292], ["O", 0.1828, 0.1803, 0.6907], ["N", 0.3384, 0.1955, 0.9643], ["O", 0.403, 0.836, 0.6721], ["La", 0.7923, 0.5584, 0.9064], ["Si", 0.1099, 0.0854, 0.825], ["N", 0.3888, 0.8312, 0.732], ["Si", 0.358, 0.9502, 0.662], ["O", 0.4137, 0.5375, 0.8373], ["Si", 0.3168, 0.6632, 0.6772], ["O", 0.9195, 0.6109, 0.6999], ["O", 0.9275, 0.0069, 0.7351], ["O", 0.6328, 0.6825, 0.9192], ["Si", 0.8319, 0.0476, 0.7145], ["O", 0.3189, 0.6876, 0.9643], ["N", 0.1714, 0.3533, 0.8728], ["Si", 0.6704, 0.6523, 0.6548], ["Si", 0.4869, 0.2543, 0.9413], ["O", 0.8242, 0.1568, 0.9613], ["N", 0.4611, 0.1329, 0.9175], ["O", 0.885, 0.3659, 0.6791], ["O", 0.9133, 0.1026, 0.6826], ["O", 0.4379, 0.0428, 0.796], ["O", 0.3129, 0.6126, 0.6424], ["Si", 0.6812, 0.8562, 0.9261], ["O", 0.1223, 0.3585, 0.744], ["O", 0.6786, 0.328, 0.641], ["O", 0.9515, 0.9843, 0.8104], ["O", 0.419, 0.7215, 0.8027], ["Si", 0.3213, 0.8302, 0.9489], ["N", 0.0379, 0.0046, 0.9626], ["La", 0.4282, 0.3032, 0.681], ["O", 0.5392, 0.8499, 0.9127], ["Si", 0.4838, 0.5365, 0.9309], ["Si", 0.6859, 0.2168, 0.7182], ["O", 0.6638, 0.7944, 0.6433], ["O", 0.5249, 0.4108, 0.9241], ["O", 0.438, 0.6504, 0.6979], ["Si", 0.2123, 0.2173, 0.8799], ["O", 0.1797, 0.8327, 0.9639], ["O", 0.4643, 0.9667, 0.9642], ["Si", 0.513, 0.7882, 0.722], ["Si", 0.9272, 0.9473, 0.8851], ["Si", 0.3837, 0.402, 0.8166], ["O", 0.2069, 0.8657, 0.6426], ["O", 0.6778, 0.369, 0.7104], ["O", 0.9343, 0.4474, 0.7574], ["O", 0.0164, 0.0119, 0.6423], ["N", 0.0826, 0.0619, 0.8632], ["N", 0.8616, 0.6898, 0.9601], ["N", 0.2449, 0.9736, 0.7502], ["O", 0.814, 0.6625, 0.6403], ["O", 0.3301, 0.5113, 0.9192], ["N", 0.0052, 0.3522, 0.9218], ["O", 0.7085, 0.2259, 0.798], ["Si", 0.9995, 0.538, 0.6774], ["N", 0.1977, 0.2774, 0.8181], ["Si", 0.9585, 0.3121, 0.7525], ["O", 0.1686, 0.5235, 0.8275], ["O", 0.2927, 0.8101, 0.9138], ["Si", 0.7504, 0.2471, 0.6601], ["Si", 0.7544, 0.5453, 0.7114], ["O", 0.7, 0.5682, 0.7439], ["Si", 0.4214, 0.8448, 0.8894], ["N", 0.825, 0.1951, 0.7289], ["La", 0.1558, 0.158, 0.7459], ["Si", 0.5773, 0.1458, 0.8926], ["Si", 0.8227, 0.1803, 0.8092], ["Si", 0.1619, 0.3758, 0.9101], ["O", 0.9323, 0.209, 0.7824], ["O", 0.669, 0.5974, 0.6885], ["O", 0.0021, 0.5535, 0.6411], ["Si", 0.2652, 0.9482, 0.787], ["O", 0.7285, 0.1796, 0.9078], ["O", 0.4159, 0.3627, 0.7323], ["N", 0.9549, 0.8287, 0.9065], ["O", 0.7305, 0.0132, 0.821], ["O", 0.5003, 0.9974, 0.8728], ["O", 0.2103, 0.0428, 0.8068], ["La", 0.1362, 0.6654, 0.7479], ["Si", 0.5376, 0.6931, 0.7861], ["O", 0.6392, 0.1451, 0.6852], ["O", 0.6362, 0.3249, 0.9632], ["Si", 0.1784, 0.1728, 0.9508], ["O", 0.8038, 0.1631, 0.6389], ["N", 0.8408, 0.0046, 0.9125], ["Si", 0.0625, 0.1474, 0.6655], ["O", 0.9334, 0.2713, 0.8364], ["O", 0.3554, 0.0296, 0.6932], ["O", 0.1565, 0.2997, 0.9671], ["O", 0.4958, 0.3506, 0.8254], ["O", 0.674, 0.8531, 0.9624], ["Si", 0.8631, 0.1842, 0.9248], ["O", 0.6692, 0.9113, 0.7093], ["Si", 0.5416, 0.4387, 0.7559], ["O", 0.1312, 0.2926, 0.6432], ["O", 0.6841, 0.7571, 0.8054], ["O", 0.4911, 0.04, 0.6386], ["Si", 0.3384, 0.6384, 0.8332]]}, "definitions": "The barrier for holes is the channel's valence edge less the insulator's, and that for electrons is the insulator's conduction edge less the channel's. By our own rule, the glass's valence edge passes over one filled level for every 20 anions, which in oxides usually puts it 0.2 to 0.7 eV under the highest, and with nitrogen can put it further. Its conduction edge passes over up to as many empty levels that are spread over fewer than ten atoms.", "run_times": ["r²SCAN and HSE06 on the channel's crystal (8 atoms): 8 s on 16 vCPUs (Intel Xeon).", "melt, quench and vibrations of the glass with PET-MAD, 6 runs (111 atoms): 949 to 2,438 s each on 4 vCPUs (AMD EPYC, Intel Xeon).", "r²SCAN relaxation of the glass in the DFT code, 6 runs (111 atoms): 104 to 341 s each on 16 vCPUs (AMD EPYC, Intel Xeon).", "levels of the glass in the DFT code, once with HSE06 and twice with dielectric-dependent PBE0, 6 runs (111 atoms): 205 to 1,278 s each on 16 vCPUs (AMD EPYC, Intel Xeon).", "melt and quench of the insulator on the channel with PET-MAD, 10 runs (287 atoms): 772 to 1,752 s each on 16 vCPUs (AMD EPYC, Intel Xeon).", "r²SCAN relaxation of the stack in the DFT code, 10 runs (383 atoms): 191 to 485 s each on 16 vCPUs (AMD EPYC, Intel Xeon)."]}